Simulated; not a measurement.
{"material": "amorphous Ta₇₀Bi₃₀ oxide", "family": "optical oxide films and glasses", "design": {"base": "Ta", "second": "Bi", "second_percent": 30, "third": null, "third_percent": 0, "fourth": null, "fourth_percent": 0}, "nominal_atomic_percent": {"Bi": 9.38, "O": 68.75, "Ta": 21.88}, "method": "One cell of this glass, which learned potentials quenched from the melt and DFT then relaxed. One cell's values scatter about the glass's. Springs kept the hot anions from pairing. So fast a quench leaves more disorder than a real glass has, and the composition may really crystallise or unmix. VASP then calculated the cells in r²SCAN+rVV10 at one k-point, without spin. A cell counts as relaxed if no force is over 0.15 eV/Å. A learned potential proposes how the ions follow a strain or a field, and directions in which it slides are pinned. That can leave one cell's modulus a fifth too high. The moduli are Voigt's averages, an upper bound. Neighbours are counted within 1.32 times the cation's usual distance to its three nearest anions, and their means are over the cations. The mean bond length averages each kind of bond's median. The formation energy is from the elements' crystals and molecules, whose runs had their own cutoff and k-meshes, with no correction. The electrons' responses are plain r²SCAN's. The spectrum is of independent electrons on a finer mesh, with the empty bands raised by HSE06's shift. Tauc's line is fitted where α is 30,000 to 200,000 per cm, and no gap is given where it ends well below the cells' lowest transitions. The index is at 633 nm, from ε∞ in a finite field, with that spectrum's dispersion.", "check_against_measurements": {"summary": "Against measurements on dense films and bulk glasses of oxides and oxynitrides, this method's mean error, and its root-mean-square error in a change, were: density 1% low and 5% (45 cases); Young's modulus 18% low and 21% (29 cases); index 1% high and 3% (34 cases); dielectric constant κ 3% low and 37% (76 cases); Tauc gap 13% low and 23% (31 cases, and 1 with no value). Over amorphous materials of all sorts, they were 1% high and 2% for 50 bond lengths, and 1% high and 13% for 53 coordination numbers. No formation energy or thermal conductivity was compared.", "properties": {"density": {"bar": "met", "least_change_taken_as_resolved": "12%"}, "Young's modulus": {"bar": "missed, with an error in a change of 21% (23% among films), against a bar of 11% and 64% for predicting no change", "least_change_taken_as_resolved": "26%"}, "refractive index": {"bar": "missed, with an error in a change of 4.1% among films, against a bar of 3.5% and 19% for predicting no change", "least_change_taken_as_resolved": "7%"}, "dielectric constant κ": {"bar": "missed, with an error in a change of 37% (45% among films), against a bar of 15% and 90% for predicting no change", "least_change_taken_as_resolved": "57%"}, "Tauc gap": {"bar": "missed, with an error in a change of 23%, against a bar of 9% and 39% for predicting no change", "least_change_taken_as_resolved": "26%"}, "mean bond length": {"bar": "missed, with an error in a change of 2.7% among films, against a bar of 2% and 22% for predicting no change", "least_change_taken_as_resolved": "4%"}, "mean coordination number": {"bar": "missed, with an error in a change of 13% (15% among films), against a bar of 10% and 69% for predicting no change", "least_change_taken_as_resolved": "17%"}}}, "atoms_in_the_cell": {"Bi": 9, "O": 66, "Ta": 21}, "density_g_per_cm3": 8.127, "youngs_modulus_gpa": 68.195, "mean_coordination": 5.8, "mean_bond_length_angstrom": 2.078, "formation_energy_ev_per_atom": -2.649, "bulk_modulus_gpa": 64.295, "shear_modulus_gpa": 25.768, "failures": [], "structure_from_the_learned_potential": {"cubic_cell_side_angstrom": 11.276, "positions_angstrom": {"Bi": [[0.725, 5.265, 7.511], [9.96, 9.94, 0.121], [1.219, 1.639, 2.389], [3.069, 4.432, 4.348], [5.311, 8.701, 7.921], [7.648, 2.696, 9.723], [6.279, 5.107, 2.458], [7.898, 9.891, 2.799], [10.841, 5.973, 4.284]], "O": [[4.826, 6.002, 9.457], [3.129, 0.026, 9.351], [1.383, 0.491, 7.355], [8.41, 1.031, 5.429], [10.208, 5.07, 8.933], [2.558, 9.157, 7.027], [10.663, 2.189, 1.601], [5.996, 4.861, 0.379], [8.583, 9.78, 5.003], [3.321, 2.591, 9.804], [2.657, 4.376, 6.704], [7.167, 0.776, 2.732], [5.799, 10.333, 4.963], [10.81, 5.9, 1.346], [4.325, 0.413, 3.079], [8.972, 1.296, 8.871], [0.166, 10.126, 8.95], [7.661, 3.367, 6.436], [10.612, 1.87, 6.692], [5.464, 3.821, 8.133], [0.676, 3.982, 11.002], [7.09, 3.179, 2.433], [9.741, 7.744, 10.612], [9.359, 2.821, 3.762], [4.975, 6.798, 6.979], [4.926, 1.866, 0.946], [0.153, 9.303, 5.976], [2.611, 5.948, 8.662], [8.395, 5.834, 2.622], [9.375, 10.567, 7.298], [4.888, 4.364, 5.775], [1.969, 2.555, 4.955], [7.181, 9.279, 7.174], [1.241, 6.726, 5.553], [3.922, 1.919, 6.935], [2.099, 1.516, 0.471], [8.38, 5.634, 10.945], [1.997, 6.404, 2.535], [4.488, 3.554, 2.991], [7.081, 7.412, 0.818], [9.786, 7.683, 7.82], [2.976, 5.145, 0.126], [5.571, 9.197, 2.381], [0.806, 8.471, 3.577], [5.72, 2.048, 4.747], [9.552, 7.305, 5.158], [1.583, 3.778, 2.435], [5.965, 1.376, 9.761], [10.465, 4.413, 5.772], [1.549, 7.169, 0.199], [0.11, 1.262, 9.78], [2.74, 8.567, 9.608], [9.452, 11.258, 2.064], [7.367, 6.266, 8.824], [6.414, 0.928, 7.139], [4.593, 7.426, 0.22], [3.104, 9.263, 2.137], [6.208, 8.382, 9.859], [8.3, 2.057, 0.306], [4.666, 10.557, 11.222], [3.699, 8.158, 4.617], [7.417, 10.042, 0.53], [1.221, 3.132, 8.255], [0.607, 9.666, 0.933], [9.475, 8.508, 1.759], [2.552, 10.355, 4.549]], "Ta": [[1.94, 8.614, 5.245], [1.568, 8.354, 1.866], [9.198, 6.552, 9.206], [4.356, 1.149, 10.588], [3.154, 6.78, 10.385], [5.791, 2.696, 6.487], [10.519, 0.577, 8.127], [7.262, 10.879, 6.079], [9.101, 6.717, 1.145], [1.377, 5.213, 1.168], [9.259, 2.741, 5.613], [5.525, 1.89, 2.792], [4.253, 9.884, 3.733], [6.417, 6.348, 10.579], [9.709, 8.835, 6.268], [8.838, 1.849, 2.063], [2.008, 10.038, 8.619], [5.787, 9.175, 0.427], [4.272, 5.204, 7.619], [1.432, 2.509, 10.215], [2.134, 2.169, 6.788]]}}, "structure_relaxed_by_dft": {"cubic_cell_side_angstrom": 11.124, "positions_angstrom": {"Bi": [[0.609, 5.224, 7.353], [10.106, 9.796, 10.871], [0.589, 1.703, 2.619], [2.83, 4.546, 4.215], [5.368, 8.427, 7.835], [7.683, 2.974, 9.199], [6.021, 5.347, 2.564], [8.044, 10.207, 2.703], [10.074, 5.064, 3.946]], "O": [[4.828, 5.964, 9.29], [3.58, 10.945, 8.938], [1.438, 0.351, 7.408], [8.306, 0.86, 5.234], [9.899, 4.768, 8.848], [2.695, 8.861, 6.953], [10.256, 3.198, 2.016], [5.771, 4.923, 0.507], [8.541, 9.428, 4.883], [2.948, 2.218, 9.773], [2.466, 4.136, 6.711], [6.984, 1.063, 2.314], [5.753, 10.129, 4.972], [10.722, 6.011, 1.583], [4.252, 0.508, 3.037], [9.093, 1.826, 7.908], [0.281, 9.855, 8.91], [7.388, 3.186, 6.602], [10.82, 1.454, 6.137], [5.195, 3.611, 8.118], [0.557, 4.018, 10.8], [6.911, 3.444, 2.348], [9.726, 7.618, 10.569], [8.864, 3.154, 4.09], [4.997, 6.601, 6.802], [4.667, 1.958, 0.798], [0.189, 8.986, 5.983], [2.587, 5.866, 8.524], [8.343, 5.84, 2.784], [9.248, 10.351, 7.278], [4.72, 4.23, 5.735], [1.771, 2.598, 4.751], [7.273, 8.85, 7.012], [1.547, 6.495, 5.591], [3.695, 1.754, 6.674], [1.281, 1.466, 0.648], [8.285, 5.634, 10.957], [2.203, 6.309, 2.465], [4.423, 3.755, 2.925], [7.021, 7.346, 1.018], [9.724, 7.473, 7.84], [2.964, 4.994, 0.103], [5.737, 9.234, 2.435], [0.884, 8.375, 3.522], [5.696, 2.05, 4.588], [9.557, 6.815, 5.197], [1.612, 3.758, 2.426], [6.123, 1.482, 9.562], [10.3, 4.086, 6.024], [1.521, 7.013, 0.171], [10.821, 1.078, 9.672], [2.786, 8.443, 9.589], [9.54, 0.681, 2.132], [7.277, 5.963, 8.737], [6.271, 0.724, 7.028], [4.617, 7.374, 0.227], [3.201, 9.177, 2.072], [6.386, 8.238, 9.8], [8.401, 2.42, 0.06], [4.751, 10.505, 11.115], [3.726, 7.988, 4.451], [7.5, 9.989, 0.485], [0.89, 2.884, 8.132], [0.716, 9.504, 0.853], [9.412, 8.603, 1.84], [2.606, 10.224, 4.634]], "Ta": [[1.954, 8.309, 5.176], [1.674, 8.211, 1.841], [9.07, 6.335, 9.179], [4.482, 1.094, 10.253], [3.167, 6.638, 10.241], [5.528, 2.491, 6.363], [10.557, 0.455, 7.83], [7.264, 10.572, 6.055], [9.018, 6.865, 1.275], [1.351, 5.12, 1.128], [9.073, 2.521, 5.89], [5.316, 2.013, 2.621], [4.213, 9.804, 3.743], [6.353, 6.291, 10.512], [9.57, 8.404, 6.128], [8.529, 2.374, 1.887], [2.173, 9.832, 8.446], [5.865, 9.11, 0.535], [4.174, 5.065, 7.496], [1.088, 2.367, 10.13], [1.88, 2.144, 6.574]]}}, "run_times": ["melt and quench on the learned potential PET-MAD-S 1.6 (with VASP's single points, to correct its pressure), 6 runs (96 to 103 atoms): 7,512 to 8,527 s each on 4 vCPUs (AMD EPYC).", "r²SCAN+rVV10 relaxation in VASP, 6 runs (96 to 103 atoms): 617 to 2,754 s each on 16 vCPUs (AMD EPYC).", "r²SCAN response to a field in VASP, 4 runs (96 to 103 atoms): 1,991 to 4,959 s each on 16 vCPUs (AMD EPYC).", "r²SCAN response to a field in VASP (again, by damped steps, as the Born charges had missed their sum rule), with no result: 3,894 s on 16 vCPUs (Intel Xeon).", "r²SCAN+rVV10 elastic constants in VASP, 6 runs (96 to 103 atoms): 656 to 1,358 s each on 16 vCPUs (AMD EPYC, Intel Xeon).", "HSE06 levels in VASP, 4 runs (96 to 103 atoms): 254 to 402 s each on 16 vCPUs (AMD EPYC).", "r²SCAN optical spectrum in VASP, 4 runs (96 to 103 atoms): 709 to 894 s each on 16 vCPUs (AMD EPYC, Intel Xeon).", "r²SCAN response to a field in VASP (again, by damped steps, as the Born charges had missed their sum rule), 3 runs (96 to 103 atoms): 2,977 to 3,830 s each on 16 vCPUs (AMD EPYC, Intel Xeon).", "r²SCAN+rVV10 force constants in VASP, 3 runs (96 to 103 atoms): 637 to 731 s each on 16 vCPUs (AMD EPYC)."]}